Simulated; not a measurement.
{"defect": "a vacancy of O", "place": "4.0 Å into the amorphous Al₂SiO₅ from interface 1, the Ga face, (0001), of GaN under Al₂SiO₅", "stack": "Al₂SiO₅ on GaN(0001)", "series": ["the O vacancy in a stack of Al₂SiO₅ on GaN(0001), by its depth at interface 1, the Ga face, (0001), of GaN under Al₂SiO₅"], "model": "The clean cell has 275 atoms and is 11.5 × 11.5 Å in the plane. It repeats 13 Å of GaN and 11 Å of amorphous Al₂SiO₅, with no vacuum. The cell is a periodic stack of 13 Å of GaN(0001), at its own r²SCAN lattice in the plane, and 11 Å of amorphous Al₂SiO₅, of about 2.8 g/cm³. The channel's two faces have 14 Ga–O, 7 N–Al, 5 N–Si, 3 N–H and 1 Ga–H bonds. The film has just enough oxygen to close every shell. The learned potentials NEP89 and PET-MAD melted the film and cooled it over about 110 ps, with restraints that kept the faces' chosen bonds, the layers and a small dipole, and kept it from crystallising. It was chosen from several such quenches for a clean gap and a weak field in the channel, in r²SCAN. r²SCAN made and undid 12 defects in it, to let it settle, and relaxed its atoms and its period. A real interface has many local structures, and this is only one model.", "method": "Plane-wave PAW DFT in our DFT code, with waves that fade out about a cutoff of 510 eV and end at 561, the one k-point (¼, ¼, ¼) and 0.01 eV of Gaussian smearing. The meta-GGA r²SCAN and the screened hybrid HSE06 each relaxed all the atoms, at a fixed lattice. The learned potential PET-MAD, which knows no charge, relaxed 86 starts near this site and proposed 24 forms. Rough neutral single points, and then the relaxed states' orbitals, suggested which charges could be stable with the Fermi level between about -0.8 and 4.8 eV on HSE06's scale below. No charge past ±4 was tried, nor past ±2 in a cell that differs from the clean one only by an O atom or an added H. r²SCAN relaxed the likeliest forms, and some that were built by rule, with the charge +2, +1 or 0. In each charge that it held, it also relaxed any new form among the lowest two that another learned potential found from those forms and 32 or more distortions. That search had two rounds, whose starts and forms are counted together, repeats included. The second had more and other distortions, and handed up to twice as many forms to r²SCAN. HSE06 relaxed the lowest of them and further starts, with the charge +2, +1 or 0. Each charge's lowest state was then solved again, in every functional, with a free spin and a search for lower electronic states. A charge counts only if it stays at the defect. Its periodic images are removed by this study's own solution of Komsa and Pasquarello's model, with a Gaussian charge and a fitted dipole between layers of calculated permittivity, lined up at the far atoms. As a check, HSE06 relaxed each state again in a cell of twice the area, without that search. A layer's band edges are calculated apart, in the same functional on a k-mesh, and lined up by the potential at its inner atoms. They are the bulk material's, and lack a thin layer's confinement, though a monolayer's are those of the lone sheet. A crystal's have r²SCAN's shift from spin–orbit coupling, which nothing else has, and a glass's lie in the tails of its bands. No energy has vibrations or temperature.", "known_errors": "Against 10 measured levels of dangling bonds at Si and SiC under SiO₂, HSE06 was 0.58 eV off on average (28% of the gap). That failed our check, as it did no better between like cases than predicting no change. On Si its +1/0 levels were on average 0.31 eV too low (28%), and its 0/−1 levels 0.13 eV too high (12%). On the hollow site, which was tried afterwards, its +1/0 level was 0.43 eV too low (13%), and its 0/−1 level 0.92 eV too high (28%). Against 46 measured levels of main-group defects in bulk crystals, placed in the middle of such stacks' channels, HSE06 gave a value for 43, and was 0.13 eV off on average (7% of the gap). That missed our marks, but beat predicting no change between like cases. Against 24 measured levels of transition metals placed likewise, HSE06 was 0.18 eV off on average (13% of the gap). That passed our check. Against 9 measured levels in insulators, which are less surely assigned, HSE06 gave a value for 7, and was 0.54 eV off on average (8% of the insulator's calculated gap), mostly too low. That missed our marks, but beat predicting no change between like cases. Against 36 measured valence offsets at insulators, HSE06 was 0.73 eV off on average (36% of their size), mostly too low. That missed our marks, but beat predicting no change between like cases. HSE06's isotropic hyperfine couplings were a median of 22% from 9 measured ones. That missed our marks, but beat predicting no change between like cases. A 4×4 k-mesh moved r²SCAN's formation energies of seven defects by up to 0.03 eV (about 1%) in a stack on Si that is 12 Å wide, and a Si vacancy's by 0.18 eV (about 5%) in one of 11 Å. The search for forms had one round unless the method says two, and it can miss a lower one, above all in a glass. After one round, a harder search put some charge over 0.1 eV lower in r²SCAN in 18 of 70 random defects, by 0.55 eV on average (19% of those formation energies) and up to 1.3. After two, a third round did so in 8 of 50 others, by 0.47 eV on average (23% of those formation energies) and up to 1.0. A state with fewer than two unpaired electrons had our DFT code's light search for lower electronic states, and its standard one lowered none of 180 such states. In 139 defects, VASP's r²SCAN levels on the same structures differed by 0.02 eV on average (0.8% of the first layer's HSE06 gap).", "notes": ["In r²SCAN charge +2 lies 0.71 eV lower, by its relaxation alone, once the defect has moved to a site nearby, which isn't counted here.", "In r²SCAN charge +1 lies 0.65 eV lower, by its relaxation alone, once the defect has moved to a site nearby, which isn't counted here.", "In r²SCAN charge 0 lies 1.39 eV lower, by its relaxation alone, once the defect has moved to a site nearby, which isn't counted here.", "In HSE06 these atoms have left their sites in the clean stack, by up to 1.7 Å: in charge +2 and +1, Al189. The energies and levels of such a charge include that rearrangement.", "In charge +2 the atoms ended in different forms in HSE06 and r²SCAN, so part of their difference is one of structure.", "No vacancy was annealed. An ionic glass can close up around an ionised one, so charge +2 may reach lower forms, which would raise its levels. In two bulk cells of amorphous IGZO, anneals gained 0.5 to 0.9 eV, though much of that may have been the glass's own ageing.", "The defect may have further levels in its own layer's wider gap, since a charge whose orbital lies in the bands of GaN can't be kept on it here.", "At a level outside the gap of GaN, one of the two charges would in time give its carrier to those bands. It stays at the defect here, since this thin cell's gap is wider or its own atoms hold it.", "In the cell of twice the area, the stack rearranged far from the defect in charge +2, so that gives no check."], "conventions": "Edges, levels and orbitals count from each functional's own valence edge of GaN, where that layer comes nearest to the defect. A formation energy has the Fermi level there, and exchanges atoms with O₂ molecules. Atoms keep their numbers in the clean stack. The near atoms' places count from the defect's centre, with z across the layers. Each is at its periodic image nearest that, so a bond may cross the cell's edge. An IAO charge is an atom's charge in our DFT code's intrinsic atomic orbitals. A distortion includes any shift of whole layers against each other, which so small a cell can exaggerate.", "the_site_in_the_clean_stack_in_HSE06": {"atoms": [{"atom": "O240", "bonds_angstrom": ["Si 1.693", "Al 1.824", "Al 1.983"], "bond_angles_degrees": [88.4, 118.2, 124.2], "iao_charge": -0.88}], "distances_between_its_neighbours_angstrom": [2.66, 3.02, 3.25]}, "band_edges_eV": {"HSE06": {"GaN": {"valence": 0.0, "conduction": 3.21}, "amorphous Al₂SiO₅": {"valence": -0.84, "conduction": 4.87}}, "HISS": {"GaN": {"valence": 0.0, "conduction": 4.06}, "amorphous Al₂SiO₅": {"valence": -1.08, "conduction": 5.68}}, "TASK": {"GaN": {"valence": 0.0, "conduction": 3.11}, "amorphous Al₂SiO₅": {"valence": -0.68, "conduction": 5.84}}, "r²SCAN": {"GaN": {"valence": 0.0, "conduction": 2.36}, "amorphous Al₂SiO₅": {"valence": -0.57, "conduction": 4.05}}, "G₀W₀ from HSE06, in the bulk crystal, on HSE06's scale, with no like correction to the defect's levels": {"known_error": "G₀W₀'s edges aren't shown to be better than the hybrids'. It has no vertex terms or vibrations, its gap of Si is 1.41 eV, or 26% over the 1.12 measured at room temperature, and a start from r²SCAN made seven crystals' gaps 6 to 15% narrower.", "GaN": {"valence": -0.8, "conduction": 3.11}}}, "lowest held charges as the Fermi level rises through the gap of GaN": {"HSE06": ["+2", "0"], "HISS": ["+2", "0"], "TASK": ["+2", "0"], "r²SCAN": ["+2", "0"]}, "charge_transition_levels": [{"charges": "+2/+1", "eV": {"HSE06": 3.41, "HISS": 3.94, "TASK": 2.76, "r²SCAN": 2.73}, "against GaN": {"over the conduction edge": ["HSE06", "r²SCAN"], "in the gap": ["HISS", "TASK"]}, "in_HSE06": {"both_charges_can_be_the_lowest": false, "note": "The two charges differ in their bonds, so the distortion and any relaxation energy include that rebonding, which may have a barrier.", "from the edges of GaN, eV": {"over_valence": 3.41, "under_conduction": -0.2}, "from the edges of amorphous Al₂SiO₅, eV": {"over_valence": 4.26, "under_conduction": 1.46}, "at the fixed atoms of charge +1": {"vertical_level_eV": 1.4}}}, {"charges": "+2/0", "eV": {"HSE06": 2.77, "HISS": 3.26, "TASK": 2.34, "r²SCAN": 2.16}, "against GaN": {"in the gap": ["HSE06", "HISS", "TASK", "r²SCAN"]}, "in_HSE06": {"both_charges_can_be_the_lowest": true, "note": "The two charges differ in their bonds, so the distortion and any relaxation energy include that rebonding, which may have a barrier.", "from the edges of GaN, eV": {"over_valence": 2.77, "under_conduction": 0.44}, "from the edges of amorphous Al₂SiO₅, eV": {"over_valence": 3.62, "under_conduction": 2.1}}}, {"charges": "+1/0", "eV": {"HSE06": 2.13, "HISS": 2.57, "TASK": 1.91, "r²SCAN": 1.6}, "against GaN": {"in the gap": ["HSE06", "HISS", "TASK", "r²SCAN"]}, "in_HSE06": {"both_charges_can_be_the_lowest": false, "mass_weighted_distortion_angstrom_root_u": 16.2, "note": "The two charges differ in their bonds, so the distortion and any relaxation energy include that rebonding, which may have a barrier.", "from the edges of GaN, eV": {"over_valence": 2.13, "under_conduction": 1.08}, "from the edges of amorphous Al₂SiO₅, eV": {"over_valence": 2.98, "under_conduction": 2.74}, "at the fixed atoms of charge 0": {"vertical_level_eV": 0.22, "relaxation_energy_eV": 1.92}, "eV in a cell of twice the area": 2.12}}], "U = E(q+1) + E(q−1) − 2E(q), in eV, by q": {"+1": {"HSE06": -1.28, "HISS": -1.37, "TASK": -0.85, "r²SCAN": -1.13}}, "charge_states": [{"charge": "+2", "formation_energy_eV": {"HSE06": 0.45, "HISS": -0.07, "r²SCAN": 1.86}, "in_HSE06": {"net_spin_moment_mu_B": 0, "atoms": [{"atom": "Si258", "bonds_angstrom": {"O158": 1.57, "O228": 1.617, "O217": 1.668, "O152": 1.683}, "bond_angles_degrees": [105.8, 108.9, 109.1, 109.4, 110.1, 113.4], "iao_charge": 1.78, "iao_charge_in_the_clean_stack": 1.77}, {"atom": "Al234", "bonds_angstrom": {"O202": 1.778, "O263": 1.791, "O183": 1.83, "O217": 1.898, "O248": 2.033}, "iao_charge": 1.38, "iao_charge_in_the_clean_stack": 1.37}, {"atom": "Al271", "bonds_angstrom": {"O254": 1.756, "O202": 1.787, "O214": 1.793, "O244": 1.871}, "bond_angles_degrees": [81.9, 86.2, 105.4, 120.4, 133.9, 135.9], "iao_charge": 1.42, "iao_charge_in_the_clean_stack": 1.37}, {"atom": "O152", "bonds_angstrom": {"Si258": 1.683, "Al195": 1.832, "Ga137": 2.108}, "bond_angles_degrees": [108.8, 116.6, 130.4], "iao_charge": -0.85, "iao_charge_in_the_clean_stack": -0.84}, {"atom": "Al189", "bonds_angstrom": {"O155": 1.801, "O217": 1.813, "O267": 1.867, "O197": 1.884, "O248": 2.048}, "iao_charge": 1.34, "iao_charge_in_the_clean_stack": 1.34}, {"atom": "O156", "bonds_angstrom": {"Si255": 1.577, "Ga141": 1.825}, "bond_angles_degrees": [164.4], "iao_charge": -0.86, "iao_charge_in_the_clean_stack": -0.82}, {"atom": "O171", "bonds_angstrom": {"Si179": 1.635, "Al253": 1.714}, "bond_angles_degrees": [142.0], "iao_charge": -0.91, "iao_charge_in_the_clean_stack": -0.88}, {"atom": "Al174", "bonds_angstrom": {"O270": 1.725, "O211": 1.894, "O266": 1.906, "O250": 1.945, "O251": 2.144}, "iao_charge": 1.35, "iao_charge_in_the_clean_stack": 1.35}], "distances_across_the_defect_angstrom": {"Al234–Al271": 2.99, "Si258–Al234": 3.29, "Si258–Al271": 4.8}, "new_bonds_angstrom": {"O152–Si258": 1.68, "Al174–O251": 2.14, "Al189–O197": 1.88, "Al189–O248": 2.05, "O217–Al234": 1.9, "Al232–O252": 1.96, "Al234–O248": 2.03, "O244–Al271": 1.87}, "broken_bonds_angstrom": {"O152–Al189": 3.46, "O156–Al189": 3.38, "O171–Al174": 2.78, "Al184–O251": 2.71, "O187–Al234": 3.32, "O239–Si269": 2.45, "O248–Al271": 3.36}, "largest_move_of_a_host_atom_angstrom": {"within 5 Å": 1.62, "beyond": 0.57}, "included_correction_for_periodic_images_eV": 0.48, "near_atoms_angstrom": {"Al234": [-0.25, 1.3, 0.93], "O217": [-0.32, 1.69, -0.93], "O183": [-1.8, 0.34, 0.75], "O202": [0.95, 0.27, 1.73], "Al271": [2.29, -0.26, 0.67], "O214": [2.29, 0.9, -0.7], "Si258": [-1.28, 1.17, -2.19], "O244": [2.43, -1.5, -0.72], "O228": [-2.43, 0.12, -1.74], "O248": [1.05, 2.87, 0.83], "O158": [-0.31, 0.48, -3.21], "Al189": [1.0, 2.89, -1.22], "O263": [-1.3, 2.59, 1.6], "O187": [-1.41, -1.22, 2.76], "Si272": [2.85, -0.2, -1.76], "O203": [-2.26, -2.55, -0.85], "Al232": [-2.87, 1.88, 1.04], "O254": [3.22, -0.47, 2.15], "Al222": [-0.63, 4.06, 0.92], "O152": [-1.98, 2.51, -2.93], "O155": [1.58, 2.94, -2.92], "O267": [0.07, 4.45, -0.77], "O197": [2.71, 3.57, -0.81], "O266": [3.67, 2.71, 1.58], "Al195": [-3.59, 2.87, -2.11], "Si179": [4.89, -0.64, 2.17], "O250": [-4.24, 2.83, 1.94], "Si255": [0.74, -5.49, -1.46], "Al253": [-4.64, 1.58, 3.31], "O270": [5.52, 2.36, -0.42], "Ga137": [-1.72, 3.3, -4.86], "O171": [5.43, 0.8, 2.72], "Al174": [5.48, 3.09, 1.15], "O156": [0.26, 5.66, -3.0], "O251": [5.18, 3.72, 3.17], "O211": [-5.29, 4.83, 0.9], "Ga141": [0.5, 5.7, -4.81]}}, "higher_forms_without_the_electronic_search": {"r²SCAN": [{"eV_higher": 0.06, "net_spin_moment_mu_B": 0, "new_bonds_angstrom": {"O152–Si258": 1.69, "Al174–O251": 2.12, "Al189–O197": 1.89, "Al189–O248": 2.05, "O217–Al234": 1.89, "Al232–O252": 1.97, "Al234–O248": 2.05, "O244–Al271": 1.87}, "broken_bonds_angstrom": {"O152–Al189": 3.46, "O156–Al189": 3.39, "O171–Al174": 2.77, "Al184–O251": 2.73, "O187–Al234": 3.31, "O239–Si269": 2.47, "O248–Al271": 3.35}}, {"eV_higher": 0.14, "net_spin_moment_mu_B": 0, "new_bonds_angstrom": {"O182–Si258": 1.72, "O219–Al232": 1.89, "O266–Al271": 2.12}, "broken_bonds_angstrom": {"Al178–O219": 3.01, "Al184–O251": 2.5}}, {"eV_higher": 0.43, "net_spin_moment_mu_B": 0, "new_bonds_angstrom": {"O152–Si258": 1.69, "Al174–O251": 1.96, "Al189–O197": 1.93, "Al189–O248": 2.03, "O196–Al271": 1.95, "O217–Al234": 1.99, "Al232–O252": 1.96, "Al234–O248": 2.09, "O266–Al271": 1.95, "O270–Al271": 1.96}, "broken_bonds_angstrom": {"O152–Al189": 3.38, "O156–Al189": 3.41, "O171–Al174": 2.76, "Al184–O251": 2.86, "O187–Al234": 3.3, "O202–Al271": 3.42, "O239–Si269": 2.5, "O248–Al271": 3.46}}, {"eV_higher": 0.9, "net_spin_moment_mu_B": 0, "new_bonds_angstrom": {"O152–Si258": 1.71, "Al174–O251": 2.14, "Al189–O197": 2.0, "O266–Al271": 2.0}, "broken_bonds_angstrom": {"O152–Al189": 3.25, "O183–Al234": 2.78, "Al184–O251": 2.75}}]}}, {"charge": "+1", "formation_energy_eV": {"HSE06": 3.87, "HISS": 3.87, "r²SCAN": 4.59}, "in_HSE06": {"net_spin_moment_mu_B": 1, "atoms": [{"atom": "Si258", "bonds_angstrom": {"O158": 1.569, "O217": 1.592, "O228": 1.63, "O152": 1.711}, "bond_angles_degrees": [107.4, 108.1, 108.7, 109.3, 111.4, 112.0], "iao_charge": 1.77, "iao_charge_in_the_clean_stack": 1.77}, {"atom": "Al234", "bonds_angstrom": {"O202": 1.764, "O263": 1.846, "O187": 1.96}, "bond_angles_degrees": [102.4, 105.3, 118.3], "iao_charge": 1.0, "iao_charge_in_the_clean_stack": 1.37}, {"atom": "Al271", "bonds_angstrom": {"O214": 1.782, "O202": 1.789, "O254": 1.848, "O248": 1.956, "O266": 2.029}, "iao_charge": 1.37, "iao_charge_in_the_clean_stack": 1.37}, {"atom": "O152", "bonds_angstrom": {"Si258": 1.711, "Al195": 1.812, "Ga137": 2.035}, "bond_angles_degrees": [110.6, 116.5, 132.1], "iao_charge": -0.85, "iao_charge_in_the_clean_stack": -0.84}, {"atom": "Al189", "bonds_angstrom": {"O217": 1.742, "O155": 1.817, "O267": 1.938, "O197": 2.004, "O214": 2.109, "O248": 2.123}, "iao_charge": 1.33, "iao_charge_in_the_clean_stack": 1.34}, {"atom": "O156", "bonds_angstrom": {"Si255": 1.583, "Ga141": 1.821}, "bond_angles_degrees": [159.6], "iao_charge": -0.86, "iao_charge_in_the_clean_stack": -0.82}, {"atom": "O183", "bonds_angstrom": {"Si173": 1.59, "Al232": 1.69}, "bond_angles_degrees": [128.6], "iao_charge": -0.92, "iao_charge_in_the_clean_stack": -0.9}, {"atom": "Al184", "bonds_angstrom": {"O191": 1.764, "O207": 1.791, "N10": 1.841, "O188": 1.844}, "bond_angles_degrees": [101.1, 102.7, 106.3, 111.0, 114.5, 121.8], "iao_charge": 1.27, "iao_charge_in_the_clean_stack": 1.26}], "distances_across_the_defect_angstrom": {"Al234–Al271": 3.32, "Si258–Al271": 4.84, "Si258–Al234": 4.93}, "new_bonds_angstrom": {"O152–Si258": 1.71, "Al174–O251": 2.14, "Al189–O197": 2.0, "Al189–O214": 2.11, "Al189–O248": 2.12, "O266–Al271": 2.03}, "broken_bonds_angstrom": {"O152–Al189": 3.65, "O156–Al189": 3.48, "O183–Al234": 3.13, "Al184–O251": 2.73}, "largest_move_of_a_host_atom_angstrom": {"within 5 Å": 1.74, "beyond": 0.48}, "hirshfeld_spins": {"Al234": 0.57}, "hyperfine_couplings_MHz": [{"atom": "Al234", "isotope": "Al-27", "isotropic": 1498.3, "principal_values": [1461.6, 1461.9, 1571.5]}, {"atom": "O263", "isotope": "O-17", "isotropic": -102.7, "principal_values": [-117.8, -95.4, -94.7]}, {"atom": "O202", "isotope": "O-17", "isotropic": -81.5, "principal_values": [-93.1, -75.9, -75.4]}, {"atom": "O187", "isotope": "O-17", "isotropic": -73.6, "principal_values": [-84.8, -68.3, -67.9]}], "localised_orbitals": [{"eV": 2.17, "spin": "up", "filling": 1.0, "share_on_the_near_atoms": 0.77, "largest_shares": {"Al234": 0.56}}], "included_correction_for_periodic_images_eV": 0.1, "near_atoms_angstrom": {"O217": [-0.45, 1.82, -1.08], "O214": [2.13, 0.97, -0.65], "O202": [0.96, 0.68, 2.36], "Al271": [2.17, 1.14, 1.12], "Si258": [-1.31, 1.16, -2.25], "O187": [-1.42, -0.98, 2.28], "Al234": [-0.78, 0.84, 2.64], "O228": [-2.42, 0.12, -1.68], "O244": [2.26, -1.64, -1.03], "O263": [-1.33, 2.2, 1.52], "Al189": [1.05, 2.69, -1.24], "Si272": [2.69, -0.24, -1.65], "O248": [1.22, 2.84, 0.88], "O183": [-3.21, 0.23, 0.77], "O158": [-0.39, 0.39, -3.26], "Al232": [-2.89, 1.89, 0.69], "O203": [-2.38, -2.61, -0.81], "O254": [3.19, -0.14, 1.97], "Si173": [-3.09, -0.74, 2.02], "Al222": [-0.54, 3.75, 0.93], "O267": [0.18, 4.34, -0.73], "O152": [-2.09, 2.44, -3.08], "O155": [1.63, 2.94, -2.94], "O197": [2.8, 3.58, -0.83], "O266": [3.52, 2.58, 1.58], "Al195": [-3.64, 2.88, -2.25], "Si255": [0.74, -5.63, -1.46], "Ga137": [-1.75, 3.3, -4.89], "O156": [0.18, 5.55, -3.01], "O188": [-4.78, 2.15, 5.05], "O191": [3.79, 3.31, 5.4], "Ga141": [0.47, 5.7, -4.81], "Al184": [5.5, 3.32, 5.82], "O207": [-5.33, 4.89, 5.26], "N10": [5.47, 3.12, 7.65]}}, "change of HSE06's formation energy in a cell of twice the area, eV": -0.03, "higher_forms_without_the_electronic_search": {"r²SCAN": [{"eV_higher": 0.44, "net_spin_moment_mu_B": 1, "new_bonds_angstrom": {"O158–Al189": 2.11, "O217–Al271": 1.87}, "broken_bonds_angstrom": {"O154–Al235": 2.63, "O156–Al189": 2.98, "O254–Al271": 3.02}}]}}, {"charge": "0", "formation_energy_eV": {"HSE06": 6.0, "HISS": 6.44, "r²SCAN": 6.18}, "in_HSE06": {"net_spin_moment_mu_B": 0, "atoms": [{"atom": "Si258", "bonds_angstrom": {"O217": 1.622, "O158": 1.625, "O228": 1.701, "Al234": 2.554}, "bond_angles_degrees": [85.0, 97.6, 97.6, 106.0, 113.3, 155.8], "iao_charge": 1.25, "iao_charge_in_the_clean_stack": 1.77}, {"atom": "Al234", "bonds_angstrom": {"O202": 1.814, "O263": 1.896, "O187": 1.933, "O183": 2.165, "Si258": 2.554}, "iao_charge": 1.02, "iao_charge_in_the_clean_stack": 1.37}, {"atom": "Al271", "bonds_angstrom": {"O214": 1.705, "O202": 1.816, "O248": 1.9, "O254": 1.912, "O266": 2.108}, "iao_charge": 1.36, "iao_charge_in_the_clean_stack": 1.37}, {"atom": "Al184", "bonds_angstrom": {"O191": 1.738, "O207": 1.798, "N10": 1.855, "O188": 1.856}, "bond_angles_degrees": [101.1, 102.2, 103.7, 110.0, 113.5, 126.5], "iao_charge": 1.27, "iao_charge_in_the_clean_stack": 1.26}, {"atom": "O251", "bonds_angstrom": {"Si169": 1.686, "Al230": 1.798, "Al174": 2.257}, "bond_angles_degrees": [95.5, 127.4, 129.0], "iao_charge": -0.89, "iao_charge_in_the_clean_stack": -0.9}, {"atom": "Al223", "bonds_angstrom": {"O236": 1.733, "O202": 1.767, "O254": 1.784, "O186": 1.833}, "bond_angles_degrees": [85.6, 91.3, 110.9, 114.0, 124.9, 131.6], "iao_charge": 1.41, "iao_charge_in_the_clean_stack": 1.37}, {"atom": "O233", "bonds_angstrom": {"Si205": 1.613, "Al230": 1.744}, "bond_angles_degrees": [149.5], "iao_charge": -0.9, "iao_charge_in_the_clean_stack": -0.86}], "distances_across_the_defect_angstrom": {"Si258–Al234": 2.55, "Al234–Al271": 3.05, "Si258–Al271": 4.03}, "new_bonds_angstrom": {"Al174–O251": 2.26, "Al234–Si258": 2.55, "O266–Al271": 2.11}, "broken_bonds_angstrom": {"Al184–O251": 2.62, "Al223–O233": 2.61}, "largest_move_of_a_host_atom_angstrom": {"within 5 Å": 0.74, "beyond": 0.39}, "localised_orbitals": [{"eV": 0.96, "spin": "both", "filling": 1.0, "share_on_the_near_atoms": 0.92, "largest_shares": {"Si258": 0.34, "Al234": 0.25, "O217": 0.11, "O228": 0.08}}], "included_correction_for_periodic_images_eV": -0.01, "near_atoms_angstrom": {"Al234": [-0.73, 0.27, 1.1], "Si258": [-0.81, 0.37, -1.45], "O202": [0.8, 0.43, 2.05], "O217": [-0.56, 1.96, -1.25], "O214": [2.42, 0.85, -0.53], "Al271": [2.19, 1.16, 1.13], "O263": [-1.26, 2.08, 1.34], "O187": [-1.4, -1.2, 2.16], "O228": [-2.46, -0.03, -1.63], "O158": [-0.34, 0.02, -2.96], "O183": [-2.88, 0.24, 0.86], "O244": [2.33, -1.66, -1.18], "Si272": [2.83, -0.22, -1.66], "O248": [1.31, 2.84, 1.06], "Al232": [-2.91, 1.95, 0.66], "O203": [-2.36, -2.7, -0.77], "Al222": [-0.41, 3.6, 0.89], "Al223": [1.77, -0.42, 3.27], "O254": [3.15, -0.12, 2.17], "O236": [1.3, -2.08, 3.37], "O266": [3.63, 2.6, 1.64], "O186": [1.83, -0.27, 5.09], "O233": [3.27, 1.44, 4.31], "Al230": [3.63, 2.99, 3.6], "Al174": [5.51, 2.61, 1.28], "Si205": [3.24, 0.48, 5.61], "O251": [5.24, 3.7, 3.24], "O188": [-4.74, 2.12, 5.06], "O191": [3.86, 3.47, 5.45], "Si169": [-5.61, 5.2, 3.67], "Al184": [5.55, 3.33, 5.81], "O207": [-5.24, 4.91, 5.3], "N10": [5.5, 3.11, 7.65]}}, "change of HSE06's formation energy in a cell of twice the area, eV": -0.05, "higher_forms_without_the_electronic_search": {"r²SCAN": [{"eV_higher": 0.35, "net_spin_moment_mu_B": 0, "new_bonds_angstrom": {"O217–Al271": 1.94, "Al234–Si258": 2.69}, "broken_bonds_angstrom": {"Al223–O233": 2.84, "O254–Al271": 3.35}}, {"eV_higher": 1.29, "net_spin_moment_mu_B": 0, "new_bonds_angstrom": {"O152–Si258": 1.71, "Al174–O251": 2.07, "Al177–O257": 2.18, "Al189–O197": 2.02, "Al189–O214": 2.09, "Al189–O248": 2.07, "O266–Al271": 2.01}, "broken_bonds_angstrom": {"O152–Al189": 3.64, "O156–Al189": 3.54, "O183–Al234": 4.01, "Al184–O251": 2.8, "O187–Al234": 3.47}}]}}], "agreement_of_the_functionals": {"formation_energies_of_one_sign": "2 of 3"}, "run_times": ["r²SCAN relaxation in our DFT code, 29 runs (274 to 275 atoms): 101 to 2,394 s each on 16 vCPUs (AMD EPYC, AMD EPYC 9755, Intel Xeon, Intel Xeon Platinum 8259CL).", "search of the defect's forms with the learned potential PET-MAD, 2 runs (274 atoms): 653 to 714 s each on 16 vCPUs (AMD EPYC, Intel Xeon).", "r²SCAN single point with a search for lower states in our DFT code, 5 runs (274 to 275 atoms): 134 to 1,158 s each on 16 vCPUs (AMD EPYC, Intel Xeon).", "r²SCAN rough single points on the proposed forms in our DFT code, 6 runs (274 atoms): 120 to 231 s each on 16 vCPUs (AMD EPYC, AMD EPYC 9755, Intel Xeon).", "relaxations with a learned potential, and not DFT, 6 runs (274 atoms): 8 to 22 s each on one shared H100.", "HSE06 relaxation in our DFT code, 4 runs (274 to 275 atoms): 343 to 1,129 s each on 16 vCPUs (AMD EPYC, Intel Xeon, Intel Xeon 6975P-C).", "HSE06 single point with a search for lower states in our DFT code (275 atoms): 43 s on one H200.", "HSE06 relaxation in our DFT code (274 atoms): 1,274 s on 32 vCPUs (Intel Xeon).", "HSE06 single point with a search for lower states in our DFT code, 5 runs (274 atoms): 782 to 1,423 s each on 32 vCPUs (AMD EPYC, AMD EPYC 9755, Intel Xeon).", "HISS single point with a search for lower states in our DFT code, 3 runs (274 atoms): 758 to 1,466 s each on 32 vCPUs (AMD EPYC, AMD EPYC 9755, Intel Xeon).", "HISS single point with a search for lower states in our DFT code (275 atoms): 75 s on one H100.", "TASK single point with a search for lower states in our DFT code, 4 runs (274 to 275 atoms): 131 to 387 s each on 16 vCPUs (AMD EPYC, Intel Xeon, Intel Xeon 6975P-C).", "HSE06 relaxation in our DFT code (550 atoms): 34 s on one H200.", "HSE06 relaxation in our DFT code, 3 runs (549 atoms): 50 to 95 s each on one H100."]}